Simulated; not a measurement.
{"material": "amorphous SiO₂/largely crystalline HfO₂ with an oxide layer of 50% Nb and 50% Ti", "family": "dipole layers between amorphous silica and largely crystalline hafnia", "design": {"dopant": "Nb", "codopant": "Ti", "share": 50}, "added_cations_1e14_per_cm2": {"Nb": 3.63, "Ti": 3.63}, "method": "Learned potentials made this structure. NEP89 quenched the two films, and PET-MAD relaxed them, and then, with every mass set to 25 u, melted the middle of the stack at 5000 K, held it at 3200 K for 4.5 ps, cooled it to 1400 K in 9 ps and then to 100 K, and relaxed it. r²SCAN at 500 eV (PAW, Γ point, dipole correction) then relaxed it for up to 12 steps, towards 0.12 eV/Å. Atoms tagged 0 stayed where the potentials put them, and those tagged 2 moved as one body. The undoped stacks' and crystalline oxides' values were calculated beforehand in the DFT code, with the same PAW files. A threshold shift is the vacuum step of a blank, which is the same stack with a layer of HfO₂, less this stack's.", "check_against_measurements": "This method missed its check: for six elements, differences between mean shifts were 0.32 V off, where 0.25 was allowed and predicting no change gives 0.44. That supports a large change's direction, and not its size. The other quantities are unchecked. No measured shift was compared for Nb. Measured with Ti alone, in other stacks: about +0.25 V for 1 nm of its oxide (Maeng et al., Applied Physics Letters 96, 082905, 2010).", "limits": "There is no silicon channel, gate metal or fixed charge, and the layer was put at the interface by hand. The potentials have no explicit long-range electrostatics. PET-MAD's energies favour large dipoles more than r²SCAN's do, so it probably exaggerates differences between layers. The slab's free faces can set its gap. The melt's height is fixed by an assumed volume for each oxide, which the added thickness mostly repeats.", "note": "This is one small glass. Its step scatters from glass to glass by 0.6 to 1.2 V, depending on the layer, so only the mean of many is a prediction. A state's shares are as the DFT code divides it among the atoms, and another division would give other shares.", "zero_of_the_shifts": "The blank only adds HfO₂ to HfO₂, which should shift nothing, yet its vacuum step lies 0.26 ± 0.05 V from that of the stack with no layer, for an unknown cause. So the zero of these shifts is unsure by about that much, and those from the blank were mostly more negative than the measured ones. This layer's mean shift is negative from the blank and positive from the stack with no layer, so the calculation doesn't show which way it moves a threshold.", "threshold_shift_of_all_cells_V": {"mean": -0.101, "standard_error": 0.06, "cells": 127, "mean_from_the_stack_with_no_layer": 0.162}, "r2SCAN": {"vacuum_step_hafnia_less_silica_eV": -1.665, "slab_gap_eV": 3.533, "highest_filled_state_shares": {"O": 0.95, "Si": 0.02, "Hf": 0.0, "Nb": 0.01, "Ti": 0.01}, "lowest_empty_state_shares": {"O": 0.24, "Si": 0.0, "Hf": 0.05, "Nb": 0.29, "Ti": 0.41}, "threshold_shift_V": -0.037, "largest_force_left_eV_per_angstrom": 0.072, "dopants": {"Nb": {"effective_coordination_number": 4.59, "oxygen_bond_angstrom": 1.907, "share_of_its_oxygens_on_Si": 0.17, "share_of_its_oxygens_on_Hf": 0.39}, "Ti": {"effective_coordination_number": 4.1, "oxygen_bond_angstrom": 1.853, "share_of_its_oxygens_on_Si": 0.25, "share_of_its_oxygens_on_Hf": 0.31}}, "Si_O_Si_bridges": 45, "oxygens_on_one_Si": 6, "O_O_bonds": 0}, "structure_from_the_learned_potentials": {"cell_angstrom": [10.5, 10.5, 29.0], "elements": "O O O O O Si Si Si Si O Si Si O O O O O O O O Si Si O O Si Si O O O O Si O O Si Si O O Si O O Si Si Si Si O Si O O O O O O Si Si O O O Si O O O O O Si O O O O O Si O O Hf O Hf Hf Hf Hf O O O O O O O O O O O Hf O O O O O O O O O O O O O O Hf Hf Hf O O O O O Hf Hf Hf O O O O O Hf Hf Hf Hf Hf Hf O Hf O Hf Hf O O O O O Hf Hf O O Hf O O O Nb O O Ti O Nb O O O O O Nb O O O O Ti Nb Ti O O Ti O O O O", "tags": "01101001111001001110010101100011110000111111101110000111000000000011100122111121112121122122212112121221121221212121121212212222112211112122211211111111111111111111111111", "positions_angstrom": [[1.5, 6.109, 8.522], [8.781, 9.329, 11.488], [6.912, 2.274, 14.564], [9.453, 1.032, 5.195], [9.507, 7.017, 12.554], [4.208, 8.184, 6.2], [9.647, 2.476, 5.99], [8.804, 5.642, 13.061], [9.96, 8.233, 11.587], [3.712, 9.16, 10.371], [7.22, 3.984, 9.434], [3.072, 6.487, 8.389], [7.533, 4.379, 7.892], [9.532, 4.524, 12.154], [8.498, 3.562, 5.577], [2.8, 2.696, 7.514], [2.209, 1.429, 9.77], [0.644, 3.233, 10.636], [5.59, 7.46, 11.335], [9.347, 2.106, 7.553], [7.524, 4.675, 6.305], [9.843, 4.159, 10.619], [7.769, 8.031, 7.634], [3.12, 3.466, 11.266], [6.704, 9.218, 7.664], [0.058, 6.706, 8.893], [7.248, 5.823, 12.68], [3.265, 4.152, 5.43], [8.193, 6.123, 5.921], [9.105, 8.671, 5.394], [1.94, 2.359, 11.054], [5.404, 2.583, 12.411], [9.246, 0.607, 9.703], [6.205, 1.815, 11.188], [9.963, 10.041, 5.707], [0.976, 9.902, 5.187], [5.645, 8.907, 6.479], [2.952, 1.328, 8.379], [5.369, 0.469, 11.0], [8.089, 7.439, 15.815], [6.138, 5.952, 11.548], [4.011, 7.698, 11.006], [8.952, 0.447, 11.309], [4.216, 3.727, 12.399], [9.849, 5.428, 9.593], [2.338, 2.895, 5.958], [7.641, 1.323, 11.669], [3.591, 6.602, 9.902], [6.698, 5.339, 10.154], [3.351, 7.867, 7.553], [0.69, 3.065, 5.826], [9.98, 10.101, 7.329], [4.397, 5.188, 6.068], [4.842, 10.135, 9.748], [5.932, 9.161, 9.075], [4.844, 5.149, 12.091], [5.934, 4.643, 5.865], [2.359, 10.478, 5.802], [3.961, 5.355, 7.636], [3.424, 9.337, 5.38], [2.252, 0.192, 7.434], [2.692, 1.472, 5.208], [4.458, 0.77, 8.643], [8.807, 7.499, 6.527], [10.143, 7.243, 7.39], [4.354, 6.725, 5.453], [10.444, 7.84, 10.062], [8.566, 3.363, 10.06], [6.17, 2.791, 9.871], [9.003, 0.622, 8.11], [7.481, 0.161, 7.681], [3.187, 7.485, 12.375], [4.043, 5.144, 23.384], [5.193, 3.393, 23.809], [8.011, 8.62, 19.756], [5.921, 3.39, 17.995], [0.16, 6.919, 18.618], [0.206, 10.416, 18.208], [10.443, 3.402, 23.813], [4.146, 10.191, 20.011], [3.899, 7.097, 18.849], [1.941, 3.354, 20.009], [2.751, 3.4, 23.76], [6.641, 5.412, 18.092], [5.513, 5.144, 21.995], [9.649, 1.799, 14.953], [9.423, 6.855, 20.129], [5.512, 8.646, 21.992], [10.439, 10.401, 23.808], [5.551, 0.109, 18.604], [7.998, 10.4, 23.758], [8.04, 8.65, 21.801], [5.514, 1.647, 21.99], [4.642, 1.979, 18.964], [2.748, 10.397, 23.755], [1.363, 8.614, 18.188], [7.729, 3.536, 16.729], [2.792, 1.652, 21.8], [1.571, 1.541, 18.178], [2.79, 8.651, 21.796], [6.983, 1.511, 18.115], [5.19, 10.396, 23.805], [5.188, 6.894, 23.808], [4.254, 4.581, 18.367], [4.843, 6.301, 17.014], [1.378, 10.402, 22.282], [2.893, 1.461, 19.719], [8.041, 5.148, 21.803], [10.439, 6.898, 23.809], [1.571, 10.363, 20.116], [7.996, 6.903, 23.758], [10.044, 0.905, 12.378], [6.632, 3.396, 22.283], [8.357, 1.79, 19.601], [1.382, 3.403, 22.284], [6.165, 5.575, 15.686], [6.832, 9.035, 18.031], [8.043, 1.652, 21.802], [6.832, 10.388, 20.202], [8.0, 3.4, 23.76], [2.914, 5.306, 19.618], [4.041, 8.645, 23.381], [9.291, 8.649, 23.386], [8.076, 5.289, 19.59], [6.628, 6.896, 22.284], [9.294, 5.148, 23.387], [2.747, 6.901, 23.751], [4.046, 1.646, 23.384], [6.89, 6.959, 20.188], [0.498, 3.302, 18.251], [6.629, 10.397, 22.283], [0.262, 8.651, 21.996], [3.742, 10.142, 17.524], [6.916, 3.452, 19.983], [1.681, 6.979, 20.202], [9.291, 8.431, 18.194], [9.295, 1.651, 23.387], [2.839, 8.671, 19.608], [0.264, 1.655, 21.996], [2.792, 5.146, 21.798], [1.376, 6.9, 22.28], [4.647, 0.331, 14.724], [4.962, 2.653, 16.342], [0.262, 5.15, 21.994], [0.778, 1.412, 13.841], [0.751, 8.759, 12.427], [1.043, 3.826, 16.364], [5.155, 2.159, 14.677], [2.275, 8.51, 14.916], [2.073, 4.501, 15.002], [1.888, 0.561, 15.027], [9.244, 5.621, 17.805], [9.594, 1.76, 17.858], [9.339, 10.466, 19.7], [7.415, 0.068, 15.818], [8.251, 9.073, 16.554], [2.03, 1.378, 12.314], [1.345, 5.959, 14.106], [4.656, 8.136, 16.072], [3.782, 3.568, 13.978], [7.881, 5.408, 16.178], [3.601, 9.648, 15.704], [8.155, 1.842, 15.86], [9.955, 9.901, 16.402], [9.489, 3.555, 19.66], [1.776, 7.658, 13.452], [3.352, 5.493, 15.997], [1.175, 3.232, 13.826], [1.348, 5.257, 18.415], [8.865, 5.225, 14.617]]}, "structure_after_r2SCAN": {"cell_angstrom": [10.5, 10.5, 29.0], "elements": "O O O O O Si Si Si Si O Si Si O O O O O O O O Si Si O O Si Si O O O O Si O O Si Si O O Si O O Si Si Si Si O Si O O O O O O Si Si O O O Si O O O O O Si O O O O O Si O O Hf O Hf Hf Hf Hf O O O O O O O O O O O Hf O O O O O O O O O O O O O O Hf Hf Hf O O O O O Hf Hf Hf O O O O O Hf Hf Hf Hf Hf Hf O Hf O Hf Hf O O O O O Hf Hf O O Hf O O O Nb O O Ti O Nb O O O O O Nb O O O O Ti Nb Ti O O Ti O O O O", "tags": "01101001111001001110010101100011110000111111101110000111000000000011100122111121112121122122212112121221121221212121121212212222112211112122211211111111111111111111111111", "positions_angstrom": [[1.5, 6.109, 8.522], [8.908, 9.504, 11.539], [7.023, 3.048, 14.431], [9.453, 1.032, 5.195], [9.76, 7.198, 12.405], [4.208, 8.184, 6.2], [9.647, 2.476, 5.99], [8.943, 5.927, 12.983], [10.122, 8.447, 11.459], [3.715, 9.225, 10.356], [7.294, 4.037, 9.442], [3.072, 6.487, 8.389], [7.533, 4.379, 7.892], [9.559, 4.666, 12.185], [8.498, 3.562, 5.577], [2.8, 2.696, 7.514], [2.226, 1.505, 9.78], [0.72, 3.421, 10.624], [5.664, 7.594, 11.199], [9.347, 2.106, 7.553], [7.524, 4.675, 6.305], [9.884, 4.297, 10.65], [7.769, 8.031, 7.634], [3.222, 3.624, 11.133], [6.704, 9.218, 7.664], [0.091, 6.788, 8.884], [7.403, 6.169, 12.58], [3.265, 4.152, 5.43], [8.193, 6.123, 5.921], [9.105, 8.671, 5.394], [2.012, 2.53, 11.0], [5.417, 2.689, 12.349], [9.257, 0.695, 9.704], [6.238, 1.878, 11.174], [9.963, 10.041, 5.707], [0.976, 9.902, 5.187], [5.645, 8.907, 6.479], [2.952, 1.328, 8.379], [5.421, 0.521, 10.983], [8.231, 8.157, 15.586], [6.282, 6.131, 11.459], [4.064, 7.763, 10.962], [9.021, 0.62, 11.329], [4.307, 3.9, 12.269], [9.844, 5.59, 9.666], [2.338, 2.895, 5.958], [7.664, 1.417, 11.703], [3.587, 6.645, 9.904], [6.836, 5.437, 10.11], [3.351, 7.867, 7.553], [0.69, 3.065, 5.826], [9.98, 10.101, 7.329], [4.397, 5.188, 6.068], [4.873, 10.168, 9.751], [5.944, 9.18, 9.076], [5.026, 5.275, 11.984], [5.934, 4.643, 5.865], [2.359, 10.478, 5.802], [3.961, 5.355, 7.636], [3.424, 9.337, 5.38], [2.252, 0.192, 7.434], [2.692, 1.472, 5.208], [4.458, 0.77, 8.643], [8.807, 7.499, 6.527], [10.143, 7.243, 7.39], [4.354, 6.725, 5.453], [10.512, 8.033, 9.926], [8.648, 3.444, 10.08], [6.237, 2.852, 9.86], [9.003, 0.622, 8.11], [7.481, 0.161, 7.681], [3.342, 7.571, 12.39], [4.185, 5.926, 23.169], [5.335, 4.176, 23.594], [8.143, 9.391, 19.537], [6.023, 4.121, 17.854], [0.276, 7.689, 18.398], [0.333, 11.18, 17.966], [10.585, 4.185, 23.598], [4.298, 10.951, 19.861], [3.993, 7.814, 18.629], [2.054, 4.116, 19.814], [2.893, 4.183, 23.545], [6.725, 6.168, 17.911], [5.655, 5.927, 21.78], [9.726, 2.499, 14.828], [9.55, 7.635, 19.915], [5.654, 9.428, 21.778], [10.581, 11.184, 23.593], [5.665, 0.845, 18.414], [8.14, 11.183, 23.543], [8.182, 9.432, 21.586], [5.656, 2.43, 21.775], [4.79, 2.707, 18.822], [2.89, 11.18, 23.54], [1.477, 9.373, 17.929], [7.799, 4.28, 16.628], [2.934, 2.435, 21.586], [1.698, 2.296, 17.994], [2.932, 9.434, 21.581], [7.121, 2.241, 17.911], [5.332, 11.179, 23.59], [5.33, 7.677, 23.593], [4.34, 5.291, 18.184], [4.906, 6.96, 16.788], [1.52, 11.185, 22.068], [3.023, 2.207, 19.524], [8.183, 5.931, 21.588], [10.581, 7.681, 23.594], [1.708, 11.11, 19.893], [8.138, 7.685, 23.544], [10.085, 1.189, 12.389], [6.774, 4.179, 22.068], [8.478, 2.532, 19.4], [1.524, 4.185, 22.07], [6.279, 6.322, 15.489], [6.952, 9.782, 17.824], [8.185, 2.434, 21.587], [6.977, 11.17, 19.986], [8.142, 4.182, 23.545], [3.011, 6.083, 19.41], [4.183, 9.428, 23.166], [9.433, 9.432, 23.171], [8.188, 6.062, 19.385], [6.77, 7.679, 22.069], [9.436, 5.931, 23.172], [2.889, 7.684, 23.536], [4.188, 2.429, 23.169], [7.018, 7.742, 19.975], [0.623, 4.05, 18.109], [6.771, 11.18, 22.068], [0.404, 9.434, 21.781], [3.804, 10.746, 17.463], [7.032, 4.209, 19.785], [1.794, 7.773, 19.973], [9.402, 9.193, 17.959], [9.437, 2.434, 23.172], [2.99, 9.451, 19.344], [0.406, 2.438, 21.782], [2.934, 5.929, 21.584], [1.518, 7.683, 22.065], [4.711, 0.858, 14.666], [5.08, 3.224, 16.255], [0.404, 5.933, 21.779], [0.803, 1.87, 13.816], [0.949, 9.039, 12.179], [1.176, 4.416, 16.208], [5.302, 2.665, 14.617], [2.329, 9.069, 14.713], [2.218, 4.97, 14.827], [1.942, 1.108, 15.097], [9.334, 6.388, 17.619], [9.716, 2.516, 17.665], [9.483, 11.219, 19.476], [7.492, 0.82, 15.636], [8.347, 9.8, 16.326], [2.076, 1.646, 12.335], [1.356, 6.396, 14.035], [4.621, 8.773, 15.947], [3.888, 3.904, 13.86], [7.975, 6.15, 16.045], [3.545, 10.285, 15.604], [8.234, 2.592, 15.759], [10.036, 10.648, 16.165], [9.591, 4.318, 19.474], [1.904, 8.034, 13.348], [3.5, 6.021, 15.739], [1.314, 3.652, 13.684], [1.448, 6.014, 18.196], [9.008, 5.729, 14.574]]}, "run_times": ["melt and quench of 2 cells with the learned potential PET-MAD, 64 runs (170 atoms): 3,146 to 6,176 s each on 4 vCPUs (AMD EPYC, Intel Xeon).", "r²SCAN relaxation, 128 runs (170 atoms): 121 to 944 s each on 16 vCPUs (AMD EPYC, Intel Xeon).", "HSE06 single point, 4 runs (170 atoms): 525 to 1,645 s each on 16 vCPUs (AMD EPYC, Intel Xeon)."]}